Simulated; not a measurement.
{"material": "amorphous Y₀.₉Si₀.₁O₁.₅₅ on 4H-SiC", "family": "amorphous insulators on GaN and silicon carbide", "design": {"channel": "4H-SiC", "host": "Y", "guest": "Si", "share": 0.1, "nitrogen": 0}, "what": "one periodic stack of amorphous Y₀.₉Si₀.₁O₁.₅₅ and 4H-SiC(0001), with two interfaces", "formula": "Y34C120H24O71Si124", "method": "Quenched from the melt with the learned potential PET-MAD, and partly relaxed in r²SCAN with the channel's inner planes held. The barriers use this stack's line-up, HSE06 edges for the channel, and dielectric-dependent PBE0 edges for the vibrating glass. The channel is two mirrored halves, whose backs are capped with hydrogen and face each other across a gap.", "check_against_measurements": {"summary": "Barriers for holes were compared with 18 photoemission values from three groups, mostly of simple oxides on GaN. A change of insulator within one group's values was 0.63 eV off, against 1.03 eV for predicting no change, but among the metal oxides alone it was hardly better than predicting no change. Barriers for electrons failed the same check (1.6 eV off, no better than no change), and oxynitrides, the interface's own dipole and the other properties are unchecked.", "properties": {"barrier for holes": {"bar": "missed, with an error in a change of 0.63 eV, where 0.5 was allowed and predicting no change gives 1.03", "least_change_taken_as_resolved": "0.65 eV"}}, "failed": {"barrier for electrons": "an error in a change of 1.63 eV, against a bar of 0.50 and 1.60 for predicting no change"}}, "known_limit": "Against 12 measured cases on GaN and SiC, ten of this method's conduction edges were within about 0.8 eV, as often high as low. MgO's was about 3 eV too low, and that of an oxide of Al and Ti 1.5 eV too high. So a change in the barrier for electrons between insulators was no better than predicting none.", "caveats": ["By our own rule, a cell is partly crystallised if its cations' strongest Bragg peak is over half a perfect crystal's. Glassy ones have 0.15 to 0.4 of it, and some lie between.", "The hybrid's gaps of these glasses can miss those of real films by about 2 eV either way. Silica's is 9.9 eV against a measured 8.9 (Afanas'ev and Stesmans, 2000), and MgO's barriers on GaN are 2.3 eV for holes and 0.1 for electrons, against a measured 1.2 and 2.8 (Supardan and colleagues, 2019)."], "quench_ps": 13.8, "partly_crystallised": false, "strongest_bragg_peak_of_the_cations": 0.461, "barriers_ev": {"electrons": 0.205, "holes": 2.685}, "r2scan_gap_at_one_k_point_ev": 1.479, "largest_force_left_ev_angstrom": 0.11, "structure_from_learned_potential": {"lattice_angstrom": [[9.228, 5.328, 0.0], [-9.228, 5.328, 0.0], [0.0, 0.0, 45.516]], "sites_fractional": [["Si", 0.997, 0.503, 0.6033], ["Si", 0.1703, 0.8377, 0.6015], ["Si", 0.9989, 0.9998, 0.6047], ["Si", 0.1673, 0.3373, 0.6038], ["Si", 0.333, 0.6706, 0.6023], ["Si", 0.3325, 0.1707, 0.6024], ["Si", 0.4991, 0.501, 0.6015], ["Si", 0.6671, 0.8336, 0.6011], ["Si", 0.5018, 0.0016, 0.6021], ["Si", 0.6636, 0.3339, 0.6033], ["Si", 0.8331, 0.6673, 0.6012], ["Si", 0.8331, 0.1681, 0.6023], ["C", 0.165, 0.6679, 0.5886], ["C", 0.3357, 0.0046, 0.5884], ["C", 0.1644, 0.1684, 0.5897], ["C", 0.3324, 0.5023, 0.5887], ["C", 0.5002, 0.8349, 0.588], ["C", 0.4988, 0.3345, 0.5883], ["C", 0.6664, 0.6667, 0.5878], ["C", 0.8347, 0.0016, 0.5888], ["C", 0.6669, 0.1687, 0.5886], ["C", 0.8313, 0.4996, 0.5886], ["C", 0.0012, 0.8356, 0.5888], ["C", 0.0007, 0.3369, 0.5895], ["Si", 0.166, 0.6665, 0.547], ["Si", 0.3339, 0.0011, 0.5469], ["Si", 0.1658, 0.1669, 0.5475], ["Si", 0.3328, 0.5001, 0.5471], ["Si", 0.4999, 0.8336, 0.5467], ["Si", 0.4998, 0.3333, 0.5469], ["Si", 0.6665, 0.6665, 0.5465], ["Si", 0.834, 0.0005, 0.5471], ["Si", 0.6666, 0.167, 0.5471], ["Si", 0.833, 0.4996, 0.547], ["Si", 0.0002, 0.8341, 0.5471], ["Si", 0.0004, 0.3342, 0.5474], ["C", 0.1667, 0.5, 0.533], ["C", 0.3333, 0.8333, 0.533], ["C", 0.1667, 1.0, 0.533], ["C", 0.3333, 0.3333, 0.533], ["C", 0.5, 0.6667, 0.533], ["C", 0.5, 0.1667, 0.533], ["C", 0.6667, 0.5, 0.533], ["C", 0.8333, 0.8333, 0.533], ["C", 0.6667, 1.0, 0.533], ["C", 0.8333, 0.3333, 0.533], ["C", 0.0, 0.6667, 0.533], ["C", 0.0, 0.1667, 0.533], ["Si", 0.1667, 0.5, 0.4914], ["Si", 0.3333, 0.8333, 0.4914], ["Si", 0.1667, 1.0, 0.4914], ["Si", 0.3333, 0.3333, 0.4914], ["Si", 0.5, 0.6667, 0.4914], ["Si", 0.5, 0.1667, 0.4914], ["Si", 0.6667, 0.5, 0.4914], ["Si", 0.8333, 0.8333, 0.4914], ["Si", 0.6667, 1.0, 0.4914], ["Si", 0.8333, 0.3333, 0.4914], ["Si", 0.0, 0.6667, 0.4914], ["Si", 0.0, 0.1667, 0.4914], ["C", 0.1667, 0.6667, 0.4776], ["C", 0.3333, 0.0, 0.4776], ["C", 0.1667, 0.1667, 0.4776], ["C", 0.3333, 0.5, 0.4776], ["C", 0.5, 0.8333, 0.4776], ["C", 0.5, 0.3333, 0.4776], ["C", 0.6667, 0.6667, 0.4776], ["C", 0.8333, 0.0, 0.4776], ["C", 0.6667, 0.1667, 0.4776], ["C", 0.8333, 0.5, 0.4776], ["C", 0.0, 0.8333, 0.4776], ["C", 0.0, 0.3333, 0.4776], ["Si", 0.1667, 0.6667, 0.4361], ["Si", 0.3333, 0.0, 0.4361], ["Si", 0.1667, 0.1667, 0.4361], ["Si", 0.3333, 0.5, 0.4361], ["Si", 0.5, 0.8333, 0.4361], ["Si", 0.5, 0.3333, 0.4361], ["Si", 0.6667, 0.6667, 0.4361], ["Si", 0.8333, 0.0, 0.4361], ["Si", 0.6667, 0.1667, 0.4361], ["Si", 0.8333, 0.5, 0.4361], ["Si", 0.0, 0.8333, 0.4361], ["Si", 0.0, 0.3333, 0.4361], ["C", 1.0, 0.5, 0.4224], ["C", 0.1667, 0.8333, 0.4224], ["C", 0.0, 0.0, 0.4224], ["C", 0.1667, 0.3333, 0.4224], ["C", 0.3333, 0.6667, 0.4224], ["C", 0.3333, 0.1667, 0.4224], ["C", 0.5, 0.5, 0.4224], ["C", 0.6667, 0.8333, 0.4224], ["C", 0.5, 1.0, 0.4224], ["C", 0.6667, 0.3333, 0.4224], ["C", 0.8333, 0.6667, 0.4224], ["C", 0.8333, 0.1667, 0.4224], ["Si", 1.0, 0.5, 0.3808], ["Si", 0.1667, 0.8333, 0.3808], ["Si", 0.0, 0.0, 0.3808], ["Si", 0.1667, 0.3333, 0.3808], ["Si", 0.3333, 0.6667, 0.3808], ["Si", 0.3333, 0.1667, 0.3808], ["Si", 0.5, 0.5, 0.3808], ["Si", 0.6667, 0.8333, 0.3808], ["Si", 0.5, 1.0, 0.3808], ["Si", 0.6667, 0.3333, 0.3808], ["Si", 0.8333, 0.6667, 0.3808], ["Si", 0.8333, 0.1667, 0.3808], ["C", 0.1667, 0.6667, 0.3669], ["C", 0.3333, 0.0, 0.3669], ["C", 0.1667, 0.1667, 0.3669], ["C", 0.3333, 0.5, 0.3669], ["C", 0.5, 0.8333, 0.3669], ["C", 0.5, 0.3333, 0.3669], ["C", 0.6667, 0.6667, 0.3669], ["C", 0.8333, 0.0, 0.3669], ["C", 0.6667, 0.1667, 0.3669], ["C", 0.8333, 0.5, 0.3669], ["C", 0.0, 0.8333, 0.3669], ["C", 0.0, 0.3333, 0.3669], ["H", 0.1667, 0.6667, 0.3434], ["H", 0.3333, 0.0, 0.3434], ["H", 0.1667, 0.1667, 0.3434], ["H", 0.3333, 0.5, 0.3434], ["H", 0.5, 0.8333, 0.3434], ["H", 0.5, 0.3333, 0.3434], ["H", 0.6667, 0.6667, 0.3434], ["H", 0.8333, 0.0, 0.3434], ["H", 0.6667, 0.1667, 0.3434], ["H", 0.8333, 0.5, 0.3434], ["H", 0.0, 0.8333, 0.3434], ["H", 0.0, 0.3333, 0.3434], ["Si", 0.9985, 0.4992, 0.0004], ["Si", 0.1699, 0.837, 0.9988], ["Si", 0.0034, 0.0044, 0.9991], ["Si", 0.1698, 0.3401, 0.0003], ["Si", 0.3348, 0.6675, 0.9996], ["Si", 0.3289, 0.1676, 0.9986], ["Si", 0.5041, 0.5022, 0.9991], ["Si", 0.6679, 0.8363, 0.9974], ["Si", 0.5036, 0.0057, 0.9985], ["Si", 0.6675, 0.3345, 0.0087], ["Si", 0.8362, 0.6722, 0.9976], ["Si", 0.8417, 0.1723, 0.0008], ["C", 0.1676, 0.6686, 0.0133], ["C", 0.336, 0.0039, 0.0129], ["C", 0.1673, 0.1701, 0.0139], ["C", 0.3391, 0.5041, 0.014], ["C", 0.5023, 0.8375, 0.0123], ["C", 0.4988, 0.3328, 0.0134], ["C", 0.6696, 0.6705, 0.0125], ["C", 0.8341, 0.0003, 0.0132], ["C", 0.6699, 0.1682, 0.0144], ["C", 0.8328, 0.5042, 0.014], ["C", 0.0023, 0.8356, 0.0128], ["C", 0.0033, 0.3377, 0.0151], ["Si", 0.1673, 0.6671, 0.0549], ["Si", 0.3332, 0.0001, 0.0547], ["Si", 0.1663, 0.1667, 0.0551], ["Si", 0.3345, 0.5011, 0.0551], ["Si", 0.5004, 0.8338, 0.0545], ["Si", 0.4985, 0.3331, 0.0559], ["Si", 0.6674, 0.6683, 0.0545], ["Si", 0.8336, 0.9994, 0.0548], ["Si", 0.6669, 0.1658, 0.0562], ["Si", 0.834, 0.5019, 0.0561], ["Si", 0.0002, 0.8339, 0.0546], ["Si", 0.0012, 0.3341, 0.0557], ["C", 0.1667, 0.5, 0.069], ["C", 0.3333, 0.8333, 0.069], ["C", 0.1667, 1.0, 0.069], ["C", 0.3333, 0.3333, 0.069], ["C", 0.5, 0.6667, 0.069], ["C", 0.5, 0.1667, 0.069], ["C", 0.6667, 0.5, 0.069], ["C", 0.8333, 0.8333, 0.069], ["C", 0.6667, 1.0, 0.069], ["C", 0.8333, 0.3333, 0.069], ["C", 0.0, 0.6667, 0.069], ["C", 0.0, 0.1667, 0.069], ["Si", 0.1667, 0.5, 0.1106], ["Si", 0.3333, 0.8333, 0.1106], ["Si", 0.1667, 1.0, 0.1106], ["Si", 0.3333, 0.3333, 0.1106], ["Si", 0.5, 0.6667, 0.1106], ["Si", 0.5, 0.1667, 0.1106], ["Si", 0.6667, 0.5, 0.1106], ["Si", 0.8333, 0.8333, 0.1106], ["Si", 0.6667, 1.0, 0.1106], ["Si", 0.8333, 0.3333, 0.1106], ["Si", 0.0, 0.6667, 0.1106], ["Si", 0.0, 0.1667, 0.1106], ["C", 0.1667, 0.6667, 0.1245], ["C", 0.3333, 0.0, 0.1245], ["C", 0.1667, 0.1667, 0.1245], ["C", 0.3333, 0.5, 0.1245], ["C", 0.5, 0.8333, 0.1245], ["C", 0.5, 0.3333, 0.1245], ["C", 0.6667, 0.6667, 0.1245], ["C", 0.8333, 0.0, 0.1245], ["C", 0.6667, 0.1667, 0.1245], ["C", 0.8333, 0.5, 0.1245], ["C", 0.0, 0.8333, 0.1245], ["C", 0.0, 0.3333, 0.1245], ["Si", 0.1667, 0.6667, 0.166], ["Si", 0.3333, 0.0, 0.166], ["Si", 0.1667, 0.1667, 0.166], ["Si", 0.3333, 0.5, 0.166], ["Si", 0.5, 0.8333, 0.166], ["Si", 0.5, 0.3333, 0.166], ["Si", 0.6667, 0.6667, 0.166], ["Si", 0.8333, 0.0, 0.166], ["Si", 0.6667, 0.1667, 0.166], ["Si", 0.8333, 0.5, 0.166], ["Si", 0.0, 0.8333, 0.166], ["Si", 0.0, 0.3333, 0.166], ["C", 1.0, 0.5, 0.1797], ["C", 0.1667, 0.8333, 0.1797], ["C", 0.0, 0.0, 0.1797], ["C", 0.1667, 0.3333, 0.1797], ["C", 0.3333, 0.6667, 0.1797], ["C", 0.3333, 0.1667, 0.1797], ["C", 0.5, 0.5, 0.1797], ["C", 0.6667, 0.8333, 0.1797], ["C", 0.5, 1.0, 0.1797], ["C", 0.6667, 0.3333, 0.1797], ["C", 0.8333, 0.6667, 0.1797], ["C", 0.8333, 0.1667, 0.1797], ["Si", 1.0, 0.5, 0.2213], ["Si", 0.1667, 0.8333, 0.2213], ["Si", 0.0, 0.0, 0.2213], ["Si", 0.1667, 0.3333, 0.2213], ["Si", 0.3333, 0.6667, 0.2213], ["Si", 0.3333, 0.1667, 0.2213], ["Si", 0.5, 0.5, 0.2213], ["Si", 0.6667, 0.8333, 0.2213], ["Si", 0.5, 1.0, 0.2213], ["Si", 0.6667, 0.3333, 0.2213], ["Si", 0.8333, 0.6667, 0.2213], ["Si", 0.8333, 0.1667, 0.2213], ["C", 0.1667, 0.6667, 0.2351], ["C", 0.3333, 0.0, 0.2351], ["C", 0.1667, 0.1667, 0.2351], ["C", 0.3333, 0.5, 0.2351], ["C", 0.5, 0.8333, 0.2351], ["C", 0.5, 0.3333, 0.2351], ["C", 0.6667, 0.6667, 0.2351], ["C", 0.8333, 0.0, 0.2351], ["C", 0.6667, 0.1667, 0.2351], ["C", 0.8333, 0.5, 0.2351], ["C", 0.0, 0.8333, 0.2351], ["C", 0.0, 0.3333, 0.2351], ["H", 0.1667, 0.6667, 0.2586], ["H", 0.3333, 0.0, 0.2586], ["H", 0.1667, 0.1667, 0.2586], ["H", 0.3333, 0.5, 0.2586], ["H", 0.5, 0.8333, 0.2586], ["H", 0.5, 0.3333, 0.2586], ["H", 0.6667, 0.6667, 0.2586], ["H", 0.8333, 0.0, 0.2586], ["H", 0.6667, 0.1667, 0.2586], ["H", 0.8333, 0.5, 0.2586], ["H", 0.0, 0.8333, 0.2586], ["H", 0.0, 0.3333, 0.2586], ["O", 0.3255, 0.8293, 0.9107], ["Y", 0.8882, 0.0614, 0.6738], ["O", 0.5124, 0.4925, 0.9637], ["O", 0.7077, 0.6402, 0.7577], ["O", 0.1595, 0.1458, 0.7776], ["O", 0.8777, 0.9423, 0.7842], ["O", 0.3327, 0.6617, 0.9636], ["Y", 0.7817, 0.274, 0.802], ["Si", 0.1697, 0.7463, 0.8272], ["O", 0.6598, 0.3312, 0.639], ["Y", 0.5358, 0.2713, 0.8658], ["Y", 0.9156, 0.722, 0.7936], ["Y", 0.4409, 0.8558, 0.8696], ["O", 0.0071, 0.0079, 0.9632], ["O", 0.2085, 0.5414, 0.7515], ["O", 0.0445, 0.6016, 0.701], ["O", 0.4762, 0.3204, 0.7513], ["O", 0.6871, 0.3304, 0.7162], ["O", 0.9944, 0.9946, 0.6408], ["O", 0.8323, 0.667, 0.6373], ["O", 0.3491, 0.9872, 0.7549], ["Y", 0.847, 0.5554, 0.733], ["O", 0.8033, 0.4723, 0.7806], ["Y", 0.0604, 0.2938, 0.7349], ["O", 0.3189, 0.1694, 0.963], ["O", 0.174, 0.3523, 0.9653], ["O", 0.3888, 0.6001, 0.6893], ["Y", 0.7108, 0.1266, 0.9298], ["Y", 0.3463, 0.3471, 0.6698], ["O", 0.9864, 0.245, 0.7879], ["Y", 0.2211, 0.0962, 0.7343], ["O", 0.7144, 0.6593, 0.8173], ["Y", 0.1628, 0.5178, 0.6695], ["O", 0.8454, 0.1801, 0.9661], ["O", 0.442, 0.4172, 0.8593], ["O", 0.9893, 0.3104, 0.6916], ["O", 0.4537, 0.6504, 0.8799], ["Y", 0.3507, 0.028, 0.9321], ["Y", 0.4291, 0.5653, 0.7351], ["Y", 0.6284, 0.8034, 0.7961], ["Y", 0.1489, 0.6529, 0.937], ["O", 0.183, 0.8485, 0.6376], ["O", 0.2584, 0.3269, 0.7184], ["O", 0.4368, 0.5639, 0.7888], ["O", 0.5823, 0.8211, 0.7474], ["O", 0.6373, 0.9967, 0.8913], ["O", 0.9157, 0.0995, 0.9113], ["O", 0.0497, 0.5867, 0.8145], ["Y", 0.8123, 0.8468, 0.7326], ["O", 0.5498, 0.4738, 0.7019], ["O", 0.2792, 0.4174, 0.9055], ["Y", 0.4113, 0.0372, 0.8022], ["O", 0.9787, 0.499, 0.9658], ["O", 0.1418, 0.8731, 0.8138], ["O", 0.9897, 0.0665, 0.7207], ["Y", 0.9473, 0.492, 0.8643], ["Y", 0.4683, 0.6156, 0.9331], ["Si", 0.0137, 0.103, 0.7962], ["Y", 0.8474, 0.8661, 0.9305], ["O", 0.8383, 0.6971, 0.7003], ["O", 0.6668, 0.8259, 0.6369], ["O", 0.1777, 0.3497, 0.6405], ["O", 0.5659, 0.2667, 0.8158], ["Y", 0.7491, 0.4943, 0.9254], ["O", 0.597, 0.2516, 0.9141], ["O", 0.7417, 0.4905, 0.8708], ["Y", 0.7856, 0.2962, 0.6708], ["O", 0.2191, 0.0818, 0.9018], ["O", 0.1818, 0.8433, 0.9627], ["O", 0.4981, 0.4976, 0.6376], ["O", 0.9926, 0.5091, 0.64], ["O", 0.689, 0.0843, 0.6928], ["Y", 0.6689, 0.6529, 0.6673], ["O", 0.8346, 0.1706, 0.6383], ["O", 0.1316, 0.7416, 0.8617], ["O", 0.8406, 0.6745, 0.9616], ["Y", 0.1423, 0.2055, 0.9314], ["O", 0.3958, 0.8829, 0.7018], ["Y", 0.5797, 0.4563, 0.7914], ["O", 0.6753, 0.6485, 0.9134], ["Y", 0.1237, 0.9652, 0.8622], ["O", 0.7106, 0.8481, 0.6919], ["O", 0.3316, 0.1777, 0.6388], ["O", 0.3308, 0.7767, 0.8178], ["Y", 0.5675, 0.0144, 0.7347], ["O", 0.1626, 0.9199, 0.6995], ["Y", 0.2195, 0.5087, 0.8011], ["Y", 0.6772, 0.672, 0.8646], ["O", 0.5211, 0.0303, 0.9629], ["O", 0.6195, 0.0625, 0.7849], ["Y", 0.3454, 0.0175, 0.6672], ["O", 0.8343, 0.2653, 0.8478], ["O", 0.3306, 0.6781, 0.6381], ["O", 0.8939, 0.8663, 0.8778], ["O", 0.0173, 0.7629, 0.752], ["Si", 0.3366, 0.4771, 0.8722], ["Y", 0.0106, 0.7424, 0.6692], ["Y", 0.2082, 0.7699, 0.7315], ["O", 0.4098, 0.1967, 0.6993], ["Si", 0.535, 0.331, 0.7181], ["O", 0.4991, 0.9948, 0.6383], ["Y", 0.8347, 0.0546, 0.8647], ["Y", 0.5163, 0.8375, 0.669], ["O", 0.3867, 0.0355, 0.8527], ["O", 0.9564, 0.5242, 0.9095], ["O", 0.6641, 0.831, 0.9607], ["O", 0.6494, 0.8681, 0.8412], ["O", 0.2152, 0.4676, 0.8492], ["O", 0.0278, 0.0863, 0.8317]]}, "structure_after_r2scan": {"lattice_angstrom": [[9.228, 5.328, 0.0], [-9.228, 5.328, 0.0], [0.0, 0.0, 45.516]], "sites_fractional": [["Si", 0.9966, 0.5005, 0.603], ["Si", 0.167, 0.8336, 0.6011], ["Si", 0.9986, 0.9981, 0.604], ["Si", 0.1664, 0.3332, 0.6032], ["Si", 0.3305, 0.6663, 0.6022], ["Si", 0.3319, 0.1664, 0.6022], ["Si", 0.4968, 0.497, 0.6013], ["Si", 0.6669, 0.8312, 0.6014], ["Si", 0.5003, 0.9978, 0.6024], ["Si", 0.6639, 0.3321, 0.6034], ["Si", 0.8323, 0.6652, 0.6009], ["Si", 0.8315, 0.1643, 0.6023], ["C", 0.164, 0.6652, 0.5883], ["C", 0.3343, 0.0006, 0.5885], ["C", 0.1647, 0.1659, 0.5893], ["C", 0.3312, 0.4995, 0.5885], ["C", 0.4992, 0.8316, 0.5884], ["C", 0.4985, 0.3315, 0.5884], ["C", 0.6649, 0.6641, 0.588], ["C", 0.8334, 0.999, 0.5886], ["C", 0.6655, 0.1659, 0.5889], ["C", 0.831, 0.4978, 0.5885], ["C", 0.9996, 0.8334, 0.5884], ["C", 0.9994, 0.3337, 0.5896], ["Si", 0.1658, 0.666, 0.5469], ["Si", 0.3338, 0.0004, 0.5469], ["Si", 0.166, 0.1665, 0.5474], ["Si", 0.3327, 0.4997, 0.547], ["Si", 0.4998, 0.833, 0.5469], ["Si", 0.4998, 0.3328, 0.5469], ["Si", 0.6662, 0.666, 0.5466], ["Si", 0.8336, 0.9999, 0.5471], ["Si", 0.6663, 0.1665, 0.5472], ["Si", 0.8329, 0.4992, 0.547], ["Si", 0.9999, 0.8337, 0.5469], ["Si", 0.0001, 0.3336, 0.5474], ["C", 0.1667, 0.5, 0.533], ["C", 0.3333, 0.8333, 0.533], ["C", 0.1667, 1.0, 0.533], ["C", 0.3333, 0.3333, 0.533], ["C", 0.5, 0.6667, 0.533], ["C", 0.5, 0.1667, 0.533], ["C", 0.6667, 0.5, 0.533], ["C", 0.8333, 0.8333, 0.533], ["C", 0.6667, 1.0, 0.533], ["C", 0.8333, 0.3333, 0.533], ["C", 0.0, 0.6667, 0.533], ["C", 0.0, 0.1667, 0.533], ["Si", 0.1667, 0.5, 0.4914], ["Si", 0.3333, 0.8333, 0.4914], ["Si", 0.1667, 1.0, 0.4914], ["Si", 0.3333, 0.3333, 0.4914], ["Si", 0.5, 0.6667, 0.4914], ["Si", 0.5, 0.1667, 0.4914], ["Si", 0.6667, 0.5, 0.4914], ["Si", 0.8333, 0.8333, 0.4914], ["Si", 0.6667, 1.0, 0.4914], ["Si", 0.8333, 0.3333, 0.4914], ["Si", 0.0, 0.6667, 0.4914], ["Si", 0.0, 0.1667, 0.4914], ["C", 0.1667, 0.6667, 0.4776], ["C", 0.3333, 0.0, 0.4776], ["C", 0.1667, 0.1667, 0.4776], ["C", 0.3333, 0.5, 0.4776], ["C", 0.5, 0.8333, 0.4776], ["C", 0.5, 0.3333, 0.4776], ["C", 0.6667, 0.6667, 0.4776], ["C", 0.8333, 0.0, 0.4776], ["C", 0.6667, 0.1667, 0.4776], ["C", 0.8333, 0.5, 0.4776], ["C", 0.0, 0.8333, 0.4776], ["C", 0.0, 0.3333, 0.4776], ["Si", 0.1667, 0.6667, 0.4361], ["Si", 0.3333, 0.0, 0.4361], ["Si", 0.1667, 0.1667, 0.4361], ["Si", 0.3333, 0.5, 0.4361], ["Si", 0.5, 0.8333, 0.4361], ["Si", 0.5, 0.3333, 0.4361], ["Si", 0.6667, 0.6667, 0.4361], ["Si", 0.8333, 0.0, 0.4361], ["Si", 0.6667, 0.1667, 0.4361], ["Si", 0.8333, 0.5, 0.4361], ["Si", 0.0, 0.8333, 0.4361], ["Si", 0.0, 0.3333, 0.4361], ["C", 1.0, 0.5, 0.4224], ["C", 0.1667, 0.8333, 0.4224], ["C", 0.0, 0.0, 0.4224], ["C", 0.1667, 0.3333, 0.4224], ["C", 0.3333, 0.6667, 0.4224], ["C", 0.3333, 0.1667, 0.4224], ["C", 0.5, 0.5, 0.4224], ["C", 0.6667, 0.8333, 0.4224], ["C", 0.5, 1.0, 0.4224], ["C", 0.6667, 0.3333, 0.4224], ["C", 0.8333, 0.6667, 0.4224], ["C", 0.8333, 0.1667, 0.4224], ["Si", 1.0, 0.5, 0.3808], ["Si", 0.1667, 0.8333, 0.3808], ["Si", 0.0, 0.0, 0.3808], ["Si", 0.1667, 0.3333, 0.3808], ["Si", 0.3333, 0.6667, 0.3808], ["Si", 0.3333, 0.1667, 0.3808], ["Si", 0.5, 0.5, 0.3808], ["Si", 0.6667, 0.8333, 0.3808], ["Si", 0.5, 1.0, 0.3808], ["Si", 0.6667, 0.3333, 0.3808], ["Si", 0.8333, 0.6667, 0.3808], ["Si", 0.8333, 0.1667, 0.3808], ["C", 0.1667, 0.6667, 0.3669], ["C", 0.3333, 0.0, 0.3669], ["C", 0.1667, 0.1667, 0.3669], ["C", 0.3333, 0.5, 0.3669], ["C", 0.5, 0.8333, 0.3669], ["C", 0.5, 0.3333, 0.3669], ["C", 0.6667, 0.6667, 0.3669], ["C", 0.8333, 0.0, 0.3669], ["C", 0.6667, 0.1667, 0.3669], ["C", 0.8333, 0.5, 0.3669], ["C", 0.0, 0.8333, 0.3669], ["C", 0.0, 0.3333, 0.3669], ["H", 0.1667, 0.6667, 0.3434], ["H", 0.3333, 0.0, 0.3434], ["H", 0.1667, 0.1667, 0.3434], ["H", 0.3333, 0.5, 0.3434], ["H", 0.5, 0.8333, 0.3434], ["H", 0.5, 0.3333, 0.3434], ["H", 0.6667, 0.6667, 0.3434], ["H", 0.8333, 0.0, 0.3434], ["H", 0.6667, 0.1667, 0.3434], ["H", 0.8333, 0.5, 0.3434], ["H", 0.0, 0.8333, 0.3434], ["H", 0.0, 0.3333, 0.3434], ["Si", 0.9988, 0.4978, 0.0001], ["Si", 0.1685, 0.8348, 0.9987], ["Si", 0.0004, 0.0001, 0.9994], ["Si", 0.1699, 0.3376, 0.9995], ["Si", 0.3346, 0.6647, 0.9991], ["Si", 0.3269, 0.1647, 0.9988], ["Si", 0.5041, 0.4987, 0.9998], ["Si", 0.6683, 0.8352, 0.9973], ["Si", 0.4996, 0.0019, 0.9996], ["Si", 0.6661, 0.3319, 0.0086], ["Si", 0.8351, 0.6677, 0.998], ["Si", 0.8395, 0.1723, 0.9997], ["C", 0.1679, 0.6671, 0.013], ["C", 0.3334, 0.0014, 0.0132], ["C", 0.1651, 0.1675, 0.0137], ["C", 0.3381, 0.5014, 0.0137], ["C", 0.5015, 0.8345, 0.0122], ["C", 0.4973, 0.3297, 0.0139], ["C", 0.6694, 0.6692, 0.0124], ["C", 0.8331, 0.0005, 0.0128], ["C", 0.6683, 0.166, 0.0143], ["C", 0.8325, 0.5013, 0.014], ["C", 0.0009, 0.8327, 0.0128], ["C", 0.003, 0.3356, 0.0143], ["Si", 0.1675, 0.6668, 0.0547], ["Si", 0.3325, 0.9996, 0.0548], ["Si", 0.1658, 0.1663, 0.0549], ["Si", 0.3342, 0.5006, 0.055], ["Si", 0.5001, 0.833, 0.0544], ["Si", 0.4984, 0.3322, 0.0561], ["Si", 0.6674, 0.6683, 0.0544], ["Si", 0.8334, 0.9997, 0.0546], ["Si", 0.6669, 0.1658, 0.0562], ["Si", 0.8337, 0.501, 0.0561], ["Si", 1.0, 0.8333, 0.0546], ["Si", 0.0012, 0.3335, 0.0552], ["C", 0.1667, 0.5, 0.069], ["C", 0.3333, 0.8333, 0.069], ["C", 0.1667, 1.0, 0.069], ["C", 0.3333, 0.3333, 0.069], ["C", 0.5, 0.6667, 0.069], ["C", 0.5, 0.1667, 0.069], ["C", 0.6667, 0.5, 0.069], ["C", 0.8333, 0.8333, 0.069], ["C", 0.6667, 1.0, 0.069], ["C", 0.8333, 0.3333, 0.069], ["C", 0.0, 0.6667, 0.069], ["C", 0.0, 0.1667, 0.069], ["Si", 0.1667, 0.5, 0.1106], ["Si", 0.3333, 0.8333, 0.1106], ["Si", 0.1667, 1.0, 0.1106], ["Si", 0.3333, 0.3333, 0.1106], ["Si", 0.5, 0.6667, 0.1106], ["Si", 0.5, 0.1667, 0.1106], ["Si", 0.6667, 0.5, 0.1106], ["Si", 0.8333, 0.8333, 0.1106], ["Si", 0.6667, 1.0, 0.1106], ["Si", 0.8333, 0.3333, 0.1106], ["Si", 0.0, 0.6667, 0.1106], ["Si", 0.0, 0.1667, 0.1106], ["C", 0.1667, 0.6667, 0.1245], ["C", 0.3333, 0.0, 0.1245], ["C", 0.1667, 0.1667, 0.1245], ["C", 0.3333, 0.5, 0.1245], ["C", 0.5, 0.8333, 0.1245], ["C", 0.5, 0.3333, 0.1245], ["C", 0.6667, 0.6667, 0.1245], ["C", 0.8333, 0.0, 0.1245], ["C", 0.6667, 0.1667, 0.1245], ["C", 0.8333, 0.5, 0.1245], ["C", 0.0, 0.8333, 0.1245], ["C", 0.0, 0.3333, 0.1245], ["Si", 0.1667, 0.6667, 0.166], ["Si", 0.3333, 0.0, 0.166], ["Si", 0.1667, 0.1667, 0.166], ["Si", 0.3333, 0.5, 0.166], ["Si", 0.5, 0.8333, 0.166], ["Si", 0.5, 0.3333, 0.166], ["Si", 0.6667, 0.6667, 0.166], ["Si", 0.8333, 0.0, 0.166], ["Si", 0.6667, 0.1667, 0.166], ["Si", 0.8333, 0.5, 0.166], ["Si", 0.0, 0.8333, 0.166], ["Si", 0.0, 0.3333, 0.166], ["C", 1.0, 0.5, 0.1797], ["C", 0.1667, 0.8333, 0.1797], ["C", 0.0, 0.0, 0.1797], ["C", 0.1667, 0.3333, 0.1797], ["C", 0.3333, 0.6667, 0.1797], ["C", 0.3333, 0.1667, 0.1797], ["C", 0.5, 0.5, 0.1797], ["C", 0.6667, 0.8333, 0.1797], ["C", 0.5, 1.0, 0.1797], ["C", 0.6667, 0.3333, 0.1797], ["C", 0.8333, 0.6667, 0.1797], ["C", 0.8333, 0.1667, 0.1797], ["Si", 1.0, 0.5, 0.2213], ["Si", 0.1667, 0.8333, 0.2213], ["Si", 0.0, 0.0, 0.2213], ["Si", 0.1667, 0.3333, 0.2213], ["Si", 0.3333, 0.6667, 0.2213], ["Si", 0.3333, 0.1667, 0.2213], ["Si", 0.5, 0.5, 0.2213], ["Si", 0.6667, 0.8333, 0.2213], ["Si", 0.5, 1.0, 0.2213], ["Si", 0.6667, 0.3333, 0.2213], ["Si", 0.8333, 0.6667, 0.2213], ["Si", 0.8333, 0.1667, 0.2213], ["C", 0.1667, 0.6667, 0.2351], ["C", 0.3333, 0.0, 0.2351], ["C", 0.1667, 0.1667, 0.2351], ["C", 0.3333, 0.5, 0.2351], ["C", 0.5, 0.8333, 0.2351], ["C", 0.5, 0.3333, 0.2351], ["C", 0.6667, 0.6667, 0.2351], ["C", 0.8333, 0.0, 0.2351], ["C", 0.6667, 0.1667, 0.2351], ["C", 0.8333, 0.5, 0.2351], ["C", 0.0, 0.8333, 0.2351], ["C", 0.0, 0.3333, 0.2351], ["H", 0.1667, 0.6667, 0.2586], ["H", 0.3333, 0.0, 0.2586], ["H", 0.1667, 0.1667, 0.2586], ["H", 0.3333, 0.5, 0.2586], ["H", 0.5, 0.8333, 0.2586], ["H", 0.5, 0.3333, 0.2586], ["H", 0.6667, 0.6667, 0.2586], ["H", 0.8333, 0.0, 0.2586], ["H", 0.6667, 0.1667, 0.2586], ["H", 0.8333, 0.5, 0.2586], ["H", 0.0, 0.8333, 0.2586], ["H", 0.0, 0.3333, 0.2586], ["O", 0.3367, 0.8315, 0.9116], ["Y", 0.8755, 0.039, 0.6727], ["O", 0.5155, 0.4837, 0.9646], ["O", 0.696, 0.6152, 0.757], ["O", 0.1493, 0.1193, 0.7775], ["O", 0.8651, 0.9199, 0.7837], ["O", 0.3339, 0.6562, 0.9628], ["Y", 0.7732, 0.2546, 0.802], ["Si", 0.1706, 0.7272, 0.8267], ["O", 0.6631, 0.331, 0.6392], ["Y", 0.5342, 0.2558, 0.8659], ["Y", 0.9078, 0.704, 0.7938], ["Y", 0.4356, 0.8461, 0.8695], ["O", 0.9979, 0.9964, 0.9635], ["O", 0.1972, 0.5111, 0.7514], ["O", 0.0341, 0.5762, 0.702], ["O", 0.4666, 0.3031, 0.7513], ["O", 0.6771, 0.3089, 0.7168], ["O", 0.9951, 0.9949, 0.64], ["O", 0.832, 0.6649, 0.637], ["O", 0.3396, 0.9649, 0.7548], ["Y", 0.8386, 0.5341, 0.7332], ["O", 0.8003, 0.4565, 0.781], ["Y", 0.0503, 0.2714, 0.7336], ["O", 0.3138, 0.1638, 0.9632], ["O", 0.1794, 0.3486, 0.9641], ["O", 0.3784, 0.5776, 0.6892], ["Y", 0.687, 0.0363, 0.9344], ["Y", 0.3402, 0.3322, 0.6692], ["O", 0.9784, 0.2216, 0.7871], ["Y", 0.2081, 0.0717, 0.7337], ["O", 0.7049, 0.6414, 0.8169], ["Y", 0.1555, 0.4988, 0.6693], ["O", 0.8365, 0.1821, 0.9646], ["O", 0.4409, 0.4044, 0.8584], ["O", 0.9776, 0.288, 0.6909], ["O", 0.4414, 0.6311, 0.8808], ["Y", 0.3573, 0.0349, 0.9317], ["Y", 0.4203, 0.542, 0.7353], ["Y", 0.613, 0.7814, 0.7967], ["Y", 0.1499, 0.6555, 0.9368], ["O", 0.173, 0.8388, 0.6372], ["O", 0.2474, 0.3021, 0.7174], ["O", 0.425, 0.539, 0.7887], ["O", 0.5677, 0.795, 0.7479], ["O", 0.6323, 0.015, 0.8879], ["O", 0.8925, 0.0541, 0.9118], ["O", 0.0537, 0.5665, 0.8142], ["Y", 0.8037, 0.8233, 0.7326], ["O", 0.5414, 0.4527, 0.7013], ["O", 0.2696, 0.3875, 0.9041], ["Y", 0.4031, 0.0187, 0.8018], ["O", 0.9827, 0.4993, 0.9653], ["O", 0.133, 0.8482, 0.8136], ["O", 0.9791, 0.0431, 0.72], ["Y", 0.9471, 0.4772, 0.8645], ["Y", 0.4451, 0.5754, 0.9331], ["Si", 0.0029, 0.0785, 0.7958], ["Y", 0.8568, 0.8348, 0.9297], ["O", 0.831, 0.673, 0.6996], ["O", 0.6694, 0.8242, 0.6375], ["O", 0.1756, 0.3411, 0.6399], ["O", 0.5618, 0.2468, 0.8151], ["Y", 0.7405, 0.469, 0.926], ["O", 0.5647, 0.2445, 0.9139], ["O", 0.7397, 0.4709, 0.8694], ["Y", 0.7718, 0.2729, 0.6712], ["O", 0.1866, 0.0453, 0.9043], ["O", 0.1789, 0.8407, 0.9626], ["O", 0.4915, 0.4897, 0.6374], ["O", 0.9942, 0.5076, 0.6399], ["O", 0.6759, 0.0606, 0.6929], ["Y", 0.6643, 0.6367, 0.6669], ["O", 0.8296, 0.1609, 0.6383], ["O", 0.1389, 0.7232, 0.8615], ["O", 0.8374, 0.6624, 0.9619], ["Y", 0.1255, 0.1829, 0.9323], ["O", 0.3829, 0.8584, 0.7017], ["Y", 0.5718, 0.4368, 0.7917], ["O", 0.6641, 0.6243, 0.9138], ["Y", 0.1168, 0.944, 0.8623], ["O", 0.6989, 0.8244, 0.6925], ["O", 0.3311, 0.1675, 0.6386], ["O", 0.3357, 0.7705, 0.8176], ["Y", 0.5551, 0.9886, 0.7347], ["O", 0.1527, 0.8951, 0.6994], ["Y", 0.202, 0.4702, 0.8003], ["Y", 0.6698, 0.6502, 0.8648], ["O", 0.5116, 0.0193, 0.964], ["O", 0.6117, 0.0411, 0.7846], ["Y", 0.3347, 0.9997, 0.6668], ["O", 0.8392, 0.2517, 0.8466], ["O", 0.3235, 0.6679, 0.6382], ["O", 0.8891, 0.8328, 0.8777], ["O", 0.0055, 0.7469, 0.7517], ["Si", 0.331, 0.4582, 0.8716], ["Y", 0.0037, 0.7137, 0.6686], ["Y", 0.1973, 0.7491, 0.7315], ["O", 0.4008, 0.1745, 0.6997], ["Si", 0.5249, 0.3103, 0.7183], ["O", 0.4962, 0.9873, 0.6388], ["Y", 0.8252, 0.0398, 0.8645], ["Y", 0.5063, 0.8181, 0.6688], ["O", 0.3727, 0.0225, 0.8524], ["O", 0.9564, 0.5271, 0.909], ["O", 0.6707, 0.8382, 0.9599], ["O", 0.6435, 0.848, 0.8427], ["O", 0.2088, 0.4448, 0.8487], ["O", 0.0157, 0.0617, 0.8313]]}, "definitions": "The barrier for holes is the channel's valence edge less the insulator's, and that for electrons is the insulator's conduction edge less the channel's. By our own rule, the glass's valence edge passes over one filled level for every 20 anions, which in oxides usually puts it 0.2 to 0.7 eV under the highest, and with nitrogen can put it further. Its conduction edge passes over up to as many empty levels that are spread over fewer than ten atoms.", "run_times": ["r²SCAN and HSE06 on the channel's crystal (8 atoms): 8 s on 16 vCPUs (Intel Xeon).", "melt, quench and vibrations of the glass with PET-MAD, 6 runs (102 atoms): 940 to 2,115 s each on 4 vCPUs (AMD EPYC, Intel Xeon).", "r²SCAN relaxation of the glass in the DFT code, 6 runs (102 atoms): 167 to 469 s each on 16 vCPUs (AMD EPYC, Intel Xeon).", "levels of the glass in the DFT code, once with HSE06 and twice with dielectric-dependent PBE0, 6 runs (102 atoms): 212 to 444 s each on 16 vCPUs (AMD EPYC, Intel Xeon).", "melt and quench of the insulator on the channel with PET-MAD, 10 runs (277 atoms): 770 to 5,447 s each on 16 vCPUs (AMD EPYC, Intel Xeon).", "r²SCAN relaxation of the stack in the DFT code, 10 runs (373 atoms): 178 to 652 s each on 16 vCPUs (AMD EPYC, Intel Xeon)."]}